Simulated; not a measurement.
{"formula": "CuInBi", "space_group": "F-43m", "property": "relaxed structure and formation energy", "method": {"name": "r²SCAN", "program": "our DFT code", "known_error": "On compounds other than oxides and halides in our tests, it missed measured formation enthalpies by 0.06 eV per atom and volumes by 1.6% on average. Its competing phases and elements may have used any of our builds. Put on one zero, their energies agreed within 0.13 meV per atom in nine of ten, but about one magnetic run in fifty ended in another state."}, "notes": ["A learned potential took the relaxation's first steps, and DFT finished it. No distortion of lower symmetry was looked for, except any that an order of spins or orbitals brings, so the crystal may be unstable against one.", "The values with spin–orbit coupling rest on a further run, with no atom moved. All the others leave it out. In our tests on six compounds, our DFT code and VASP differed by 0.01 eV per atom on average in the coupling's effect on the formation energy.", "The hull is built from a list of measured and predicted phases of these elements, in the same method. Most of those were relaxed by a learned potential and then loosely by DFT, which in a few left the potential's cell as it was.", "In our tests the cohesive energies of 22 transition metals missed by 0.4 eV per atom on average, and a compound carries its elements' errors in proportion.", "Without spin–orbit coupling, which lowers free atoms of Tl, Pb, Bi and Po, the cohesive energy is too high.", "The states at the Fermi level are averaged over about 0.1 eV.", "The formation energy is relative to fcc Cu, tetragonal In and rhombohedral Bi.", "Our list of phases has no other structure of this formula, so none was compared."], "structure": {"cell": {"a": 6.572}, "sites": [["Cu", "4a", 0, 0, 0], ["In", "4c", 0.25, 0.25, 0.25], ["Bi", "4d", 0.75, 0.75, 0.75]], "relaxed_in": "r²SCAN", "before_relaxation": {"source": "a calculated one from the Alexandria database", "space_group": "F-43m", "cell": {"a": 6.65}, "sites": [["Cu", "4a", 0, 0, 0], ["In", "4c", 0.25, 0.25, 0.25], ["Bi", "4d", 0.75, 0.75, 0.75]]}}, "values": {"formation_energy_eV_per_atom": 0.084, "energy_above_hull_meV_per_atom": 141, "cohesive_energy_eV_per_atom": 2.77, "band_gap_eV": 0.0, "states_at_fermi_level_per_eV_per_atom": 0.43, "unenhanced_sommerfeld_coefficient_mJ_per_K2_per_mol_of_atoms": 1.02, "density_g_per_cm3": 9.06, "volume_Å3_per_atom": 23.66, "magnetic_order": "none", "formation_energy_with_spin_orbit_eV_per_atom": 0.103, "band_gap_with_spin_orbit_eV": 0.0, "states_at_fermi_level_with_spin_orbit_per_eV_per_atom": 0.44, "dimensions_of_bonding": 3, "is_polar": false, "nearest_neighbours_Å": {"Cu–Bi": 2.85, "Cu–In": 2.85}, "neighbours": {"Cu": "4 Bi at 2.85 Å and 4 In at 2.85 Å", "In": "4 Cu at 2.85 Å and 6 Bi at 3.29 Å", "Bi": "4 Cu at 2.85 Å and 6 In at 3.29 Å"}, "lowest_mixture_of_other_formulas": [{"formula": "InBi", "space_group": "F-43m", "share_of_atoms": 0.667, "formation_energy_eV_per_atom": -0.087, "structure_is_from": "the Materials Project"}, {"formula": "Cu", "share_of_atoms": 0.333}], "energy_above_that_mixture_meV_per_atom": 141}, "notes_on_the_results": {"notes": ["The InBi in the mixture lies 63 meV per atom below a measured form, which is in space group P4/nmm (COD 9008957).", "No lower state came from starting with parallel spins."]}, "run_times": {"relaxation_and_ground_state": ["The learned potential PET-MAD, first guess at the structure, which DFT may not use (3 atoms): 12 s on 4 vCPUs (Intel Xeon).", "Our DFT code, r²SCAN single point, 4 runs (3 atoms): from 5 s (5×5×5 k-mesh, spin-polarised) to 8 s (432 k-points, spin-polarised, light settings) on 4 vCPUs (AMD EPYC), summing to 26 s.", "Our DFT code, r²SCAN relaxation, 2 runs (3 atoms): 7 s (8×8×8 k-mesh, 3 steps) and 14 s (14×14×14 k-mesh, 4 steps) on 4 vCPUs (AMD EPYC).", "Our DFT code, r²SCAN single point with band energies (3 atoms, 9×9×9 k-mesh, bands at 108 k-points): 12 s on 4 vCPUs (AMD EPYC).", "Our DFT code, r²SCAN single point with density of states (3 atoms, 2,000 k-points): 11 s on 4 vCPUs (AMD EPYC).", "Our DFT code, r²SCAN+SOC single point with density of states (3 atoms, 2,000 k-points): 11 s on 16 vCPUs (AMD EPYC).", "Together these used 8.4 vCPU-minutes."]}}